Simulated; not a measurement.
{"formula": "Ag2InSe2S", "space_group": "Cc", "property": "Bader charges", "method": {"name": "r²SCAN+rVV10, with Bader's analysis of the density", "program": "our DFT code", "known_error": "In our tests on over 100 crystals, our DFT code's and VASP's mean charges of an element differed by 0.01 e in the median, and by about 0.3 e at most, in perchlorates, where our DFT code's match a calculation with all the electrons."}, "notes": ["Sites are numbered by element in the order of the structure's list, and are given only where an element's atoms differ by 0.05 e or more.", "A Bader charge is not an oxidation state: in a salt it's usually smaller, and in an alloy it also counts how the atoms share the space.", "Our own script averages the atoms' charges, and gives any maximum of the density on a bond between two like atoms of a non-metal or metalloid to those atoms.", "Electrons between the atoms, as in an electride, count as an atom's unless the density has a maximum there."], "structure": {"cell": {"a": 7.18, "b": 12.631, "c": 7.114, "beta": 107.46}, "sites": [["Ag", "4a", 0, 0.0909, 0], ["Ag", "4a", 0.0368, 0.2509, 0.4857], ["In", "4a", 0.0272, 0.4129, 0.0078], ["Se", "4a", 0.3911, 0.0851, 0.1237], ["Se", "4a", 0.4034, 0.4144, 0.122], ["S", "4a", 0.3965, 0.2458, 0.6248]], "relaxed_in": "r²SCAN+rVV10", "starting_structure": "a calculated one from the Open Quantum Materials Database"}, "values": {"mean_charges_e": {"Ag": 0.4, "In": 1.17, "Se": -0.62, "S": -0.73}, "charges_of_unlike_sites_e": {"Se1": -0.69, "Se2": -0.55}, "mean_basin_volumes_Å3": {"Ag": 22.3, "In": 20.5, "Se": 31.2, "S": 26.4}}, "ground_state": {"method": "r²SCAN+rVV10", "program": "our DFT code", "energy_above_hull_meV_per_atom": 87, "magnetic_order": "none"}, "run_times": {"this_property": ["Our DFT code, r²SCAN+rVV10 single point with Bader charges (12 atoms, 288 k-points): 34 s on 16 vCPUs (AMD EPYC)."]}}